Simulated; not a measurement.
{"series": "A free film of a compound in the phase monoclinic (P2₁/c) with (-111) faces, 5 layers of cations thick, at its crystal's own lattice, with 1 × (H2O taken up) on each face of the cell", "what_changes": "the compound", "about": "These values are gathered from the members' own records, and the series may have further members that aren't given here. A pair of members is compared in the methods that have both. The methods disagree on it if two put it in opposite orders, each by more than any stated margin, and it's otherwise too close to tell if one is within that margin. Signs are counted likewise. A percentage is null where the mean size is within the margin. Agreement between methods doesn't show that they're right.", "quantities": [{"quantity": "the mean surface energy of its two faces, against free H2O at 0 K, in J/m²", "methods_and_checks": ["Single points, in VASP unless another code is named, on r²SCAN+rVV10 structures that the learned potential PET-MAD searched, at 0 K with static nuclei. One-shot HSE06 is HSE06's energy and levels on r²SCAN+rVV10's orbitals, without self-consistency. r²SCAN+rVV10's adsorption energies of water, with no vibrations, against 10 heats measured on oxides' powders: 39% off on average (our mark is 25%), and 10 are too large in size; the changes between them are 59% off (mark 50%), and 26 of 33 go the right way. This missed our marks. r²SCAN+rVV10's adsorption energies of water and ammonia, with no vibrations, against 6 from thermal desorption off single faces of TiO2 and MgO: 24% off on average (our mark is 25%), and 5 are too large in size; the changes between them are 40% off (mark 50%), and 6 of 6 go the right way. This met our marks. r²SCAN+rVV10's surface energies with water, against 7 measured on powders: 62% off on average (our mark is 25%), and 0 are too large in size; the changes between them are 92% off (mark 50%), and 13 of 17 go the right way. This missed our marks. A search with twice the effort, from another seed, found a lower form, by over 0.02 J/m², in 3 of 34 films with an ending or moved ions that keep their phase. The largest gain was 0.09 J/m², or 8% of their mean surface energy. The records give the forms so found, but a film with no such start may have missed as much."], "members": [{"member": "HfO2", "r²SCAN+rVV10": 0.873, "r²SCAN": 0.698, "PBEsol": 0.644, "LDA": 0.714, "one-shot HSE06": 0.658}, {"member": "ZrO2", "r²SCAN+rVV10": 0.799, "r²SCAN": 0.639, "PBEsol": 0.608, "LDA": 0.676, "one-shot HSE06": 0.621}, {"member": "Hf0.5Zr0.5O2", "r²SCAN+rVV10": 0.826, "r²SCAN": 0.652, "PBEsol": 0.609, "LDA": 0.679, "one-shot HSE06": 0.612}], "agreement": {"margin": 0.02, "all methods": {"on_each_member's_sign": {"agree": 3, "disagree": 0}, "on_each_pair's_order": {"agree": 2, "disagree": 0, "too_close_to_tell": 1}}, "r²SCAN against r²SCAN+rVV10": {"on_each_member's_sign": {"agree": 3, "disagree": 0}, "on_each_pair's_order": {"agree": 2, "disagree": 0, "too_close_to_tell": 1}, "mean_difference": -0.17, "mean_absolute_difference_as_percent_of_the_mean_size": 20.4, "mean_absolute_difference_in_changes_between_members_as_percent_of_their_mean_size": 20.3}, "PBEsol against r²SCAN+rVV10": {"on_each_member's_sign": {"agree": 3, "disagree": 0}, "on_each_pair's_order": {"agree": 2, "disagree": 0, "too_close_to_tell": 1}, "mean_difference": -0.212, "mean_absolute_difference_as_percent_of_the_mean_size": 25.5, "mean_absolute_difference_in_changes_between_members_as_percent_of_their_mean_size": 51.4}, "LDA against r²SCAN+rVV10": {"on_each_member's_sign": {"agree": 3, "disagree": 0}, "on_each_pair's_order": {"agree": 2, "disagree": 0, "too_close_to_tell": 1}, "mean_difference": -0.143, "mean_absolute_difference_as_percent_of_the_mean_size": 17.2, "mean_absolute_difference_in_changes_between_members_as_percent_of_their_mean_size": 48.6}, "one-shot HSE06 against r²SCAN+rVV10": {"on_each_member's_sign": {"agree": 3, "disagree": 0}, "on_each_pair's_order": {"agree": 2, "disagree": 0, "too_close_to_tell": 1}, "mean_difference": -0.202, "mean_absolute_difference_as_percent_of_the_mean_size": 24.3, "mean_absolute_difference_in_changes_between_members_as_percent_of_their_mean_size": 50.0}}}, {"quantity": "the film's energy over the compound's usual crystal, against free H2O at 0 K, in meV per cation", "methods_and_checks": ["Single points, in VASP unless another code is named, on r²SCAN+rVV10 structures that the learned potential PET-MAD searched, at 0 K with static nuclei. One-shot HSE06 is HSE06's energy and levels on r²SCAN+rVV10's orbitals, without self-consistency. r²SCAN+rVV10's adsorption energies of water, with no vibrations, against 10 heats measured on oxides' powders: 39% off on average (our mark is 25%), and 10 are too large in size; the changes between them are 59% off (mark 50%), and 26 of 33 go the right way. This missed our marks. r²SCAN+rVV10's adsorption energies of water and ammonia, with no vibrations, against 6 from thermal desorption off single faces of TiO2 and MgO: 24% off on average (our mark is 25%), and 5 are too large in size; the changes between them are 40% off (mark 50%), and 6 of 6 go the right way. This met our marks. r²SCAN+rVV10's surface energies with water, against 7 measured on powders: 62% off on average (our mark is 25%), and 0 are too large in size; the changes between them are 92% off (mark 50%), and 13 of 17 go the right way. This missed our marks. A search with twice the effort, from another seed, found a lower form, by over 0.02 J/m², in 3 of 34 films with an ending or moved ions that keep their phase. The largest gain was 0.09 J/m², or 8% of their mean surface energy. The records give the forms so found, but a film with no such start may have missed as much."], "members": [{"member": "HfO2", "r²SCAN+rVV10": 237.3, "r²SCAN": 189.9, "PBEsol": 175.1, "LDA": 194.1, "one-shot HSE06": 178.9}, {"member": "ZrO2", "r²SCAN+rVV10": 221.4, "r²SCAN": 177.0, "PBEsol": 168.5, "LDA": 187.3, "one-shot HSE06": 172.0}, {"member": "Hf0.5Zr0.5O2", "r²SCAN+rVV10": 226.8, "r²SCAN": 178.9, "PBEsol": 167.1, "LDA": 186.4, "one-shot HSE06": 167.9}], "agreement": {"margin": 3.0, "all methods": {"on_each_member's_sign": {"agree": 3, "disagree": 0}, "on_each_pair's_order": {"agree": 2, "disagree": 1}}, "r²SCAN against r²SCAN+rVV10": {"on_each_member's_sign": {"agree": 3, "disagree": 0}, "on_each_pair's_order": {"agree": 2, "disagree": 0, "too_close_to_tell": 1}, "mean_difference": -46.6, "mean_absolute_difference_as_percent_of_the_mean_size": 20.4, "mean_absolute_difference_in_changes_between_members_as_percent_of_their_mean_size": 22.0}, "PBEsol against r²SCAN+rVV10": {"on_each_member's_sign": {"agree": 3, "disagree": 0}, "on_each_pair's_order": {"agree": 2, "disagree": 0, "too_close_to_tell": 1}, "mean_difference": -58.3, "mean_absolute_difference_as_percent_of_the_mean_size": 25.5, "mean_absolute_difference_in_changes_between_members_as_percent_of_their_mean_size": 58.5}, "LDA against r²SCAN+rVV10": {"on_each_member's_sign": {"agree": 3, "disagree": 0}, "on_each_pair's_order": {"agree": 2, "disagree": 0, "too_close_to_tell": 1}, "mean_difference": -39.2, "mean_absolute_difference_as_percent_of_the_mean_size": 17.2, "mean_absolute_difference_in_changes_between_members_as_percent_of_their_mean_size": 57.2}, "one-shot HSE06 against r²SCAN+rVV10": {"on_each_member's_sign": {"agree": 3, "disagree": 0}, "on_each_pair's_order": {"agree": 2, "disagree": 1}, "mean_difference": -55.6, "mean_absolute_difference_as_percent_of_the_mean_size": 24.3, "mean_absolute_difference_in_changes_between_members_as_percent_of_their_mean_size": 59.7}}}, {"quantity": "the film's gap, in eV", "methods_and_checks": ["Single points, in VASP unless another code is named, on r²SCAN+rVV10 structures that the learned potential PET-MAD searched, at 0 K with static nuclei. One-shot HSE06 is HSE06's energy and levels on r²SCAN+rVV10's orbitals, without self-consistency. The crystals' ionisation energies in HSE06, one-shot or self-consistent, against 9 from photoemission on oxides and GaN: 7% off on average (our mark is 10%), and 3 are too large in size; the changes between them are 71% off (mark 50%), and 24 of 27 go the right way. This missed our marks. A search with twice the effort, from another seed, found a lower form, by over 0.02 J/m², in 3 of 34 films with an ending or moved ions that keep their phase. The largest gain was 0.09 J/m², or 8% of their mean surface energy. The records give the forms so found, but a film with no such start may have missed as much. With hydrogen on the faces, the levels depend on which of several nearly tied arrangements is lowest. In 33 of our first 94 watered films with several forms, those within 0.1 eV of each other differed by over 0.5 eV in the vacuum's step, and by up to 1.9 eV, or 30% of an ionisation energy. One-shot gaps are wider than self-consistent ones by 10% in TiO2, 32% in CeO2, and within 5% of them in our other compounds that had both."], "members": [{"member": "HfO2", "r²SCAN+rVV10": 4.65, "one-shot HSE06": 5.85}, {"member": "ZrO2", "r²SCAN+rVV10": 4.22, "one-shot HSE06": 5.39}, {"member": "Hf0.5Zr0.5O2", "r²SCAN+rVV10": 4.33, "one-shot HSE06": 5.53}], "agreement": {"margin": 0.05, "one-shot HSE06 against r²SCAN+rVV10": {"on_each_member's_sign": {"agree": 3, "disagree": 0}, "on_each_pair's_order": {"agree": 3, "disagree": 0}, "mean_difference": 1.19, "mean_absolute_difference_as_percent_of_the_mean_size": 27.0, "mean_absolute_difference_in_changes_between_members_as_percent_of_their_mean_size": 7.0}}}, {"quantity": "the crystal's ionisation energy through the film's faces, as their mean, in eV", "methods_and_checks": ["Single points, in VASP unless another code is named, on r²SCAN+rVV10 structures that the learned potential PET-MAD searched, at 0 K with static nuclei. One-shot HSE06 is HSE06's energy and levels on r²SCAN+rVV10's orbitals, without self-consistency. The crystals' ionisation energies in HSE06, one-shot or self-consistent, against 9 from photoemission on oxides and GaN: 7% off on average (our mark is 10%), and 3 are too large in size; the changes between them are 71% off (mark 50%), and 24 of 27 go the right way. This missed our marks. A search with twice the effort, from another seed, found a lower form, by over 0.02 J/m², in 3 of 34 films with an ending or moved ions that keep their phase. The largest gain was 0.09 J/m², or 8% of their mean surface energy. The records give the forms so found, but a film with no such start may have missed as much. With hydrogen on the faces, the levels depend on which of several nearly tied arrangements is lowest. In 33 of our first 94 watered films with several forms, those within 0.1 eV of each other differed by over 0.5 eV in the vacuum's step, and by up to 1.9 eV, or 30% of an ionisation energy. One-shot gaps are wider than self-consistent ones by 10% in TiO2, 32% in CeO2, and within 5% of them in our other compounds that had both."], "members": [{"member": "HfO2", "r²SCAN+rVV10": 6.45, "one-shot HSE06": 7.19}, {"member": "ZrO2", "r²SCAN+rVV10": 6.49, "one-shot HSE06": 7.22}, {"member": "Hf0.5Zr0.5O2", "r²SCAN+rVV10": 6.73, "one-shot HSE06": 7.46}], "agreement": {"margin": 0.05, "one-shot HSE06 against r²SCAN+rVV10": {"on_each_member's_sign": {"agree": 3, "disagree": 0}, "on_each_pair's_order": {"agree": 2, "disagree": 0, "too_close_to_tell": 1}, "mean_difference": 0.733, "mean_absolute_difference_as_percent_of_the_mean_size": 11.2, "mean_absolute_difference_in_changes_between_members_as_percent_of_their_mean_size": 3.6}}}, {"quantity": "the energy of the change from the bare film, against free H2O at 0 K, in eV for each (H2O taken up)", "methods_and_checks": ["Single points, in VASP unless another code is named, on r²SCAN+rVV10 structures that the learned potential PET-MAD searched, at 0 K with static nuclei. One-shot HSE06 is HSE06's energy and levels on r²SCAN+rVV10's orbitals, without self-consistency. r²SCAN+rVV10's adsorption energies of water, with no vibrations, against 10 heats measured on oxides' powders: 39% off on average (our mark is 25%), and 10 are too large in size; the changes between them are 59% off (mark 50%), and 26 of 33 go the right way. This missed our marks. r²SCAN+rVV10's adsorption energies of water and ammonia, with no vibrations, against 6 from thermal desorption off single faces of TiO2 and MgO: 24% off on average (our mark is 25%), and 5 are too large in size; the changes between them are 40% off (mark 50%), and 6 of 6 go the right way. This met our marks. r²SCAN+rVV10's surface energies with water, against 7 measured on powders: 62% off on average (our mark is 25%), and 0 are too large in size; the changes between them are 92% off (mark 50%), and 13 of 17 go the right way. This missed our marks. A search with twice the effort, from another seed, found a lower form, by over 0.02 J/m², in 3 of 34 films with an ending or moved ions that keep their phase. The largest gain was 0.09 J/m², or 8% of their mean surface energy. The records give the forms so found, but a film with no such start may have missed as much."], "members": [{"member": "HfO2", "r²SCAN+rVV10": -1.718, "r²SCAN": -1.534, "PBEsol": -1.453, "LDA": -1.856, "one-shot HSE06": -1.284}, {"member": "ZrO2", "r²SCAN+rVV10": -1.56, "r²SCAN": -1.388, "PBEsol": -1.312, "LDA": -1.71, "one-shot HSE06": -1.17}, {"member": "Hf0.5Zr0.5O2", "r²SCAN+rVV10": -1.653, "r²SCAN": -1.494, "PBEsol": -1.421, "LDA": -1.818, "one-shot HSE06": -1.29}], "agreement": {"margin": 0.03, "all methods": {"on_each_member's_sign": {"agree": 3, "disagree": 0}, "on_each_pair's_order": {"agree": 2, "disagree": 0, "too_close_to_tell": 1}}, "r²SCAN against r²SCAN+rVV10": {"on_each_member's_sign": {"agree": 3, "disagree": 0}, "on_each_pair's_order": {"agree": 3, "disagree": 0}, "mean_difference": 0.172, "mean_absolute_difference_as_percent_of_the_mean_size": 10.4, "mean_absolute_difference_in_changes_between_members_as_percent_of_their_mean_size": 15.8}, "PBEsol against r²SCAN+rVV10": {"on_each_member's_sign": {"agree": 3, "disagree": 0}, "on_each_pair's_order": {"agree": 3, "disagree": 0}, "mean_difference": 0.248, "mean_absolute_difference_as_percent_of_the_mean_size": 15.1, "mean_absolute_difference_in_changes_between_members_as_percent_of_their_mean_size": 20.9}, "LDA against r²SCAN+rVV10": {"on_each_member's_sign": {"agree": 3, "disagree": 0}, "on_each_pair's_order": {"agree": 3, "disagree": 0}, "mean_difference": -0.151, "mean_absolute_difference_as_percent_of_the_mean_size": 9.2, "mean_absolute_difference_in_changes_between_members_as_percent_of_their_mean_size": 17.1}, "one-shot HSE06 against r²SCAN+rVV10": {"on_each_member's_sign": {"agree": 3, "disagree": 0}, "on_each_pair's_order": {"agree": 2, "disagree": 0, "too_close_to_tell": 1}, "mean_difference": 0.396, "mean_absolute_difference_as_percent_of_the_mean_size": 24.1, "mean_absolute_difference_in_changes_between_members_as_percent_of_their_mean_size": 44.9}}}, {"quantity": "the mean surface stress, in N/m", "methods_and_checks": ["Single points, in VASP unless another code is named, on r²SCAN+rVV10 structures that the learned potential PET-MAD searched, at 0 K with static nuclei. One-shot HSE06 is HSE06's energy and levels on r²SCAN+rVV10's orbitals, without self-consistency. It hasn't been checked against measurements. A search with twice the effort, from another seed, found a lower form, by over 0.02 J/m², in 3 of 34 films with an ending or moved ions that keep their phase. The largest gain was 0.09 J/m², or 8% of their mean surface energy. The records give the forms so found, but a film with no such start may have missed as much."], "members": [{"member": "HfO2", "r²SCAN+rVV10": 3.02}, {"member": "ZrO2", "r²SCAN+rVV10": 2.79}, {"member": "Hf0.5Zr0.5O2", "r²SCAN+rVV10": 2.6}]}]}